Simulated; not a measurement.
{"formula": "BiCd2InO6", "space_group": "R3", "property": "refractive index and optical absorption", "method": {"name": "r²SCAN by independent particles, moved to HSE06's gap, without excitons, local fields, phonons or spin–orbit coupling", "program": "our DFT code", "known_error": "In our tests on 54 crystals with direct gaps over 1.2 eV, it missed the refractive index measured below the gap by 3% on average, while Abbe numbers were about a quarter too high, and absorption near the edge was often only half the measured."}, "notes": ["The onsets share the error of HSE06's gap. In our tests on 31 oxides and halides of Zn, Cd, Ga, In, Ge, Sn or Sb, HSE06's gap was nearly always narrower than the measured one, by 0.55 eV on average.", "The remaining notes are on the crystal's structure and ground state.", "The gap of an oxide of Zn, Cd, In or tetravalent Sn in r²SCAN is often half the real one."], "caution": "Some of these results are doubtful; see the notes after them.", "structure": {"cell": {"a": 5.609, "c": 14.997}, "sites": [["Bi", "3a", 0, 0, 0], ["Cd", "3a", 0, 0, 0.2136], ["Cd", "3a", 0, 0, 0.484], ["In", "3a", 0, 0, 0.6993], ["O", "9b", 0.0183, 0.3813, 0.2676], ["O", "9b", 0.0484, 0.6817, 0.7591]], "relaxed_in": "r²SCAN", "starting_structure": "a calculated one, made by putting other elements into a structure from the Materials Project or the Crystallography Open Database and relaxing it with the learned potential PET-OMat"}, "values": {"refractive_index_at_long_wavelengths": 2.2, "electronic_permittivity": 4.82, "refractive_index_at_589_nm": 2.41, "refractive_index_at_589_nm_by_polarisation": {"across c": 2.4, "along c": 2.41}, "birefringence_at_long_wavelengths": 0.048, "birefringence_at_589_nm": 0.005, "abbe_number": null, "onset_of_direct_absorption_at_1_per_μm_eV": 2.2, "onset_above_band_gap_eV": 0.57, "onset_of_direct_absorption_at_10_per_μm_eV": 2.82, "direct_absorption_at_589_nm_per_μm": 0.83, "efficiency_of_an_ideal_solar_cell_0.5_μm_thick_by_direct_absorption_percent": 16.9}, "ground_state": {"method": "r²SCAN", "program": "our DFT code", "energy_above_hull_meV_per_atom": 0, "magnetic_order": "none"}, "notes_on_the_results": {"notes": ["Every transition is moved up by 0.89 eV, which makes the least direct gap 1.64 eV, as in HSE06. That is also its band gap, to within 0.02 eV.", "The transition across r²SCAN's least direct gap, at Γ, is forbidden or nearly so: its Kane energy 2|p|²/m is under 0.01 eV. The first transition at that point whose mean Kane energy is 1 eV or more lies 0.61 eV higher.", "Direct absorption that is under 1 per μm, but can still matter in a thick piece, begins at the least direct gap of 1.64 eV.", "Some polarisation reaches 1 per μm at 2.11 eV, and at 2.21 eV all of them do, a spread of 0.11 eV. By axis, it is first reached at 2.11 eV across c and 2.21 eV along c.", "Up to 9 eV, the mean ε₂, smoothed by 0.1 eV, has peaks of 3.5 at 4.0 eV and 4.7 at 7.4 eV.", "Light of 589 nm lies above the direct gap, so the index there is the real part of a complex one, which we haven't tested and which can change fast with the wavelength. The mean index rises by 0.1878 from 656 to 486 nm, for an Abbe number of 7.5, which doesn't count, since the crystal absorbs at or near those wavelengths.", "Sunlight (AM1.5G) offers 24.7 mA/cm² above the band gap of 1.62 eV, of which a film 500 nm thick on a mirror, with no reflection at its front, absorbs 14.0. With only the radiative loss of a perfect absorber with that gap, a film's efficiency would be 16.9%. That is as uncertain as the absorption near the edge.", "The shift exceeds the gap that it corrects, so the strength of the absorption near the edge is uncertain. If p, d or f levels of Bi form a band edge, spin–orbit coupling mixes them, which can brighten a weak or forbidden transition, though not one that parity forbids, and can shrink the spread between polarisations.", "The remaining notes are on the crystal's structure and ground state.", "An estimate puts this formula's other structure higher. It rests on a stored DFT result in VASP's r²SCAN, shifted by a fit to the scale of our DFT code's r²SCAN. Only the shift depends on a structure that a learned potential relaxed."]}, "run_times": {"this_property": ["Our DFT code, HSE06 single point with band energies (10 atoms, 5×5×5 k-mesh, bands at 6 k-points): 51 s on 16 vCPUs (Intel Xeon).", "Our DFT code, r²SCAN single point with independent-particle optics (10 atoms, 320 k-points, 83 bands, k·p interpolation between the k-points): 78 s on 4 vCPUs (AMD EPYC).", "Our DFT code, r²SCAN single point with independent-particle optics (10 atoms, 320 k-points, 1 k-point for the optics, 14 empty bands): 24 s on 4 vCPUs (AMD EPYC).", "Together these used 20 vCPU-minutes."]}}